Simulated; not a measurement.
{"material": "amorphous Ga₀.₈Tm₀.₂O₁.₅ on GaN", "family": "amorphous insulators on GaN and silicon carbide", "design": {"channel": "GaN", "host": "Ga", "guest": "Tm", "share": 0.2, "nitrogen": 0}, "what": "one periodic stack of amorphous Ga₀.₈Tm₀.₂O₁.₅ and GaN(0001), with two interfaces", "formula": "Ga160Tm10H18N120O84", "method": "Quenched from the melt with the learned potential PET-MAD, and partly relaxed in r²SCAN (our DFT code) with the channel's inner planes held. The barriers use this stack's line-up, HSE06 edges for the channel, and dielectric-dependent PBE0 edges for the vibrating glass. The channel is two mirrored halves, whose backs are capped with hydrogen and face each other across a gap.", "check_against_measurements": {"summary": "Barriers for holes were compared with 18 photoemission values from three groups, mostly of simple oxides on GaN. A change of insulator within one group's values was 0.63 eV off, against 1.03 eV for predicting no change, but among the metal oxides alone it was hardly better than predicting no change. Barriers for electrons failed the same check (1.6 eV off, no better than no change), and oxynitrides, the interface's own dipole and the other properties are unchecked.", "properties": {"barrier for holes": {"bar": "missed, with an error in a change of 0.63 eV, where 0.5 was allowed and predicting no change gives 1.03", "least_change_taken_as_resolved": "0.65 eV"}}, "failed": {"barrier for electrons": "an error in a change of 1.63 eV, against a bar of 0.50 and 1.60 for predicting no change"}}, "known_limit": "Against 12 measured cases on GaN and SiC, ten of this method's conduction edges were within about 0.8 eV, as often high as low. MgO's was about 3 eV too low, and that of an oxide of Al and Ti 1.5 eV too high. So a change in the barrier for electrons between insulators was no better than predicting none. Where our DFT code holds a lanthanide's 4f shell in the core, it uses pslibrary's PAW files with an added f projector. That projector was set by agreement with VASP, so a repeat in VASP isn't wholly independent.", "caveats": ["The learned potential treated Tm as Lu. DFT has Tm with its 4f shell in the core, so the edges leave out any 4f levels.", "By our own rule, a cell is partly crystallised if its cations' strongest Bragg peak is over half a perfect crystal's. Glassy ones have 0.15 to 0.4 of it, and some lie between.", "The hybrid's gaps of these glasses can miss those of real films by about 2 eV either way. Silica's is 9.9 eV against a measured 8.9 (Afanas'ev and Stesmans, 2000), and MgO's barriers on GaN are 2.3 eV for holes and 0.1 for electrons, against a measured 1.2 and 2.8 (Supardan and colleagues, 2019)."], "against_photoemission": "This very pair wasn't compared. In the check's Ga₂O₃ on GaN, the insulator's conduction edge over the channel's valence edge is 0.38 eV below one group's measured value, and the barrier for holes is within 0.1 eV of one group's measured value. This design may miss by another amount.", "quench_ps": 13.8, "partly_crystallised": false, "strongest_bragg_peak_of_the_cations": 0.23, "barriers_ev": {"electrons": 0.679, "holes": 1.067}, "r2scan_gap_at_one_k_point_ev": 2.031, "largest_force_left_ev_angstrom": 0.067, "structure_from_learned_potential": {"lattice_angstrom": [[9.567, 5.524, 0.0], [-9.567, 5.524, 0.0], [0.0, 0.0, 46.211]], "sites_fractional": [["Ga", 0.007, 0.5015, 0.6072], ["Ga", 0.178, 0.8334, 0.6085], ["Ga", 0.0063, 0.9979, 0.6057], ["Ga", 0.1743, 0.334, 0.607], ["Ga", 0.3457, 0.671, 0.6077], ["Ga", 0.3433, 0.1652, 0.6085], ["Ga", 0.5057, 0.4942, 0.6081], ["Ga", 0.6738, 0.8328, 0.6064], ["Ga", 0.5127, 0.0026, 0.6065], ["Ga", 0.6763, 0.3333, 0.6057], ["Ga", 0.8392, 0.6629, 0.6062], ["Ga", 0.8408, 0.1672, 0.6051], ["N", 0.1761, 0.6672, 0.5938], ["N", 0.3421, 0.9993, 0.5938], ["N", 0.1755, 0.1658, 0.5942], ["N", 0.3409, 0.5005, 0.5941], ["N", 0.5095, 0.8359, 0.5929], ["N", 0.5069, 0.3303, 0.5931], ["N", 0.6703, 0.6632, 0.5936], ["N", 0.8401, 0.9993, 0.5923], ["N", 0.6751, 0.1676, 0.5923], ["N", 0.8404, 0.4991, 0.5924], ["N", 0.0094, 0.832, 0.5939], ["N", 0.0082, 0.3356, 0.5931], ["Ga", 0.168, 0.667, 0.5514], ["Ga", 0.3341, 0.9999, 0.5514], ["Ga", 0.1683, 0.1668, 0.5513], ["Ga", 0.3345, 0.5003, 0.5514], ["Ga", 0.5009, 0.8336, 0.5508], ["Ga", 0.5004, 0.3329, 0.551], ["Ga", 0.6665, 0.6657, 0.5512], ["Ga", 0.8338, 0.9997, 0.5504], ["Ga", 0.6673, 0.1667, 0.5504], ["Ga", 0.8342, 0.4998, 0.5506], ["Ga", 0.0016, 0.833, 0.5512], ["Ga", 0.0013, 0.3343, 0.5509], ["N", 0.0, 0.5, 0.5371], ["N", 0.1667, 0.8333, 0.5371], ["N", 0.0, 0.0, 0.5371], ["N", 0.1667, 0.3333, 0.5371], ["N", 0.3333, 0.6667, 0.5371], ["N", 0.3333, 0.1667, 0.5371], ["N", 0.5, 0.5, 0.5371], ["N", 0.6667, 0.8333, 0.5371], ["N", 0.5, 0.0, 0.5371], ["N", 0.6667, 0.3333, 0.5371], ["N", 0.8333, 0.6667, 0.5371], ["N", 0.8333, 0.1667, 0.5371], ["Ga", 0.0, 0.5, 0.4948], ["Ga", 0.1667, 0.8333, 0.4948], ["Ga", 0.0, 0.0, 0.4948], ["Ga", 0.1667, 0.3333, 0.4948], ["Ga", 0.3333, 0.6667, 0.4948], ["Ga", 0.3333, 0.1667, 0.4948], ["Ga", 0.5, 0.5, 0.4948], ["Ga", 0.6667, 0.8333, 0.4948], ["Ga", 0.5, 0.0, 0.4948], ["Ga", 0.6667, 0.3333, 0.4948], ["Ga", 0.8333, 0.6667, 0.4948], ["Ga", 0.8333, 0.1667, 0.4948], ["N", 0.1667, 0.6667, 0.4809], ["N", 0.3333, 1.0, 0.4809], ["N", 0.1667, 0.1667, 0.4809], ["N", 0.3333, 0.5, 0.4809], ["N", 0.5, 0.8333, 0.4809], ["N", 0.5, 0.3333, 0.4809], ["N", 0.6667, 0.6667, 0.4809], ["N", 0.8333, 1.0, 0.4809], ["N", 0.6667, 0.1667, 0.4809], ["N", 0.8333, 0.5, 0.4809], ["N", 0.0, 0.8333, 0.4809], ["N", 1.0, 0.3333, 0.4809], ["Ga", 0.1667, 0.6667, 0.4386], ["Ga", 0.3333, 1.0, 0.4386], ["Ga", 0.1667, 0.1667, 0.4386], ["Ga", 0.3333, 0.5, 0.4386], ["Ga", 0.5, 0.8333, 0.4386], ["Ga", 0.5, 0.3333, 0.4386], ["Ga", 0.6667, 0.6667, 0.4386], ["Ga", 0.8333, 1.0, 0.4386], ["Ga", 0.6667, 0.1667, 0.4386], ["Ga", 0.8333, 0.5, 0.4386], ["Ga", 0.0, 0.8333, 0.4386], ["Ga", 1.0, 0.3333, 0.4386], ["N", 0.0, 0.5, 0.4247], ["N", 0.1667, 0.8333, 0.4247], ["N", 0.0, 0.0, 0.4247], ["N", 0.1667, 0.3333, 0.4247], ["N", 0.3333, 0.6667, 0.4247], ["N", 0.3333, 0.1667, 0.4247], ["N", 0.5, 0.5, 0.4247], ["N", 0.6667, 0.8333, 0.4247], ["N", 0.5, 0.0, 0.4247], ["N", 0.6667, 0.3333, 0.4247], ["N", 0.8333, 0.6667, 0.4247], ["N", 0.8333, 0.1667, 0.4247], ["Ga", 0.0, 0.5, 0.3824], ["Ga", 0.1667, 0.8333, 0.3824], ["Ga", 0.0, 0.0, 0.3824], ["Ga", 0.1667, 0.3333, 0.3824], ["Ga", 0.3333, 0.6667, 0.3824], ["Ga", 0.3333, 0.1667, 0.3824], ["Ga", 0.5, 0.5, 0.3824], ["Ga", 0.6667, 0.8333, 0.3824], ["Ga", 0.5, 0.0, 0.3824], ["Ga", 0.6667, 0.3333, 0.3824], ["Ga", 0.8333, 0.6667, 0.3824], ["Ga", 0.8333, 0.1667, 0.3824], ["N", 0.1667, 0.6667, 0.3685], ["N", 0.3333, 1.0, 0.3685], ["N", 0.1667, 0.1667, 0.3685], ["N", 0.3333, 0.5, 0.3685], ["N", 0.5, 0.8333, 0.3685], ["N", 0.5, 0.3333, 0.3685], ["N", 0.6667, 0.6667, 0.3685], ["N", 0.8333, 1.0, 0.3685], ["N", 0.6667, 0.1667, 0.3685], ["N", 0.8333, 0.5, 0.3685], ["N", 0.0, 0.8333, 0.3685], ["N", 1.0, 0.3333, 0.3685], ["H", 0.3333, 1.0, 0.3464], ["H", 0.1667, 0.1667, 0.3464], ["H", 0.3333, 0.5, 0.3464], ["H", 0.5, 0.8333, 0.3464], ["H", 0.6667, 0.6667, 0.3464], ["H", 0.6667, 0.1667, 0.3464], ["H", 0.8333, 0.5, 0.3464], ["H", 0.0, 0.8333, 0.3464], ["H", 1.0, 0.3333, 0.3464], ["Ga", 0.998, 0.4981, 0.999], ["Ga", 0.1649, 0.832, 0.0013], ["Ga", 0.9995, 0.9973, 0.002], ["Ga", 0.1678, 0.3329, 0.0012], ["Ga", 0.3294, 0.6628, 0.9999], ["Ga", 0.3311, 0.1672, 0.9997], ["Ga", 0.4966, 0.5026, 0.997], ["Ga", 0.6686, 0.8336, 0.9973], ["Ga", 0.5002, 0.0017, 0.0002], ["Ga", 0.6659, 0.3345, 0.0009], ["Ga", 0.8301, 0.6631, 0.0015], ["Ga", 0.8287, 0.1649, 0.0001], ["N", 0.1634, 0.6653, 0.0139], ["N", 0.332, 0.0, 0.0137], ["N", 0.1654, 0.1652, 0.0146], ["N", 0.3329, 0.499, 0.0143], ["N", 0.5003, 0.8327, 0.012], ["N", 0.4971, 0.3356, 0.0124], ["N", 0.6637, 0.666, 0.0129], ["N", 0.8321, 0.9995, 0.0135], ["N", 0.6648, 0.1666, 0.0146], ["N", 0.8334, 0.4993, 0.0146], ["N", 0.9976, 0.8299, 0.0146], ["N", 0.9984, 0.3312, 0.013], ["Ga", 0.1661, 0.666, 0.0561], ["Ga", 0.3334, 0.0003, 0.0562], ["Ga", 0.167, 0.1668, 0.0566], ["Ga", 0.3341, 0.5001, 0.0561], ["Ga", 0.5005, 0.8331, 0.0553], ["Ga", 0.4995, 0.3344, 0.0554], ["Ga", 0.6655, 0.6664, 0.0555], ["Ga", 0.8325, 0.9996, 0.056], ["Ga", 0.6665, 0.1667, 0.0565], ["Ga", 0.8339, 0.4999, 0.0564], ["Ga", 0.9997, 0.8326, 0.0567], ["Ga", 0.9998, 0.3332, 0.0558], ["N", 0.0, 0.5, 0.0701], ["N", 0.1667, 0.8333, 0.0701], ["N", 0.0, 0.0, 0.0701], ["N", 0.1667, 0.3333, 0.0701], ["N", 0.3333, 0.6667, 0.0701], ["N", 0.3333, 0.1667, 0.0701], ["N", 0.5, 0.5, 0.0701], ["N", 0.6667, 0.8333, 0.0701], ["N", 0.5, 0.0, 0.0701], ["N", 0.6667, 0.3333, 0.0701], ["N", 0.8333, 0.6667, 0.0701], ["N", 0.8333, 0.1667, 0.0701], ["Ga", 0.0, 0.5, 0.1124], ["Ga", 0.1667, 0.8333, 0.1124], ["Ga", 0.0, 0.0, 0.1124], ["Ga", 0.1667, 0.3333, 0.1124], ["Ga", 0.3333, 0.6667, 0.1124], ["Ga", 0.3333, 0.1667, 0.1124], ["Ga", 0.5, 0.5, 0.1124], ["Ga", 0.6667, 0.8333, 0.1124], ["Ga", 0.5, 0.0, 0.1124], ["Ga", 0.6667, 0.3333, 0.1124], ["Ga", 0.8333, 0.6667, 0.1124], ["Ga", 0.8333, 0.1667, 0.1124], ["N", 0.1667, 0.6667, 0.1263], ["N", 0.3333, 1.0, 0.1263], ["N", 0.1667, 0.1667, 0.1263], ["N", 0.3333, 0.5, 0.1263], ["N", 0.5, 0.8333, 0.1263], ["N", 0.5, 0.3333, 0.1263], ["N", 0.6667, 0.6667, 0.1263], ["N", 0.8333, 1.0, 0.1263], ["N", 0.6667, 0.1667, 0.1263], ["N", 0.8333, 0.5, 0.1263], ["N", 0.0, 0.8333, 0.1263], ["N", 1.0, 0.3333, 0.1263], ["Ga", 0.1667, 0.6667, 0.1686], ["Ga", 0.3333, 1.0, 0.1686], ["Ga", 0.1667, 0.1667, 0.1686], ["Ga", 0.3333, 0.5, 0.1686], ["Ga", 0.5, 0.8333, 0.1686], ["Ga", 0.5, 0.3333, 0.1686], ["Ga", 0.6667, 0.6667, 0.1686], ["Ga", 0.8333, 1.0, 0.1686], ["Ga", 0.6667, 0.1667, 0.1686], ["Ga", 0.8333, 0.5, 0.1686], ["Ga", 0.0, 0.8333, 0.1686], ["Ga", 1.0, 0.3333, 0.1686], ["N", 0.0, 0.5, 0.1825], ["N", 0.1667, 0.8333, 0.1825], ["N", 0.0, 0.0, 0.1825], ["N", 0.1667, 0.3333, 0.1825], ["N", 0.3333, 0.6667, 0.1825], ["N", 0.3333, 0.1667, 0.1825], ["N", 0.5, 0.5, 0.1825], ["N", 0.6667, 0.8333, 0.1825], ["N", 0.5, 0.0, 0.1825], ["N", 0.6667, 0.3333, 0.1825], ["N", 0.8333, 0.6667, 0.1825], ["N", 0.8333, 0.1667, 0.1825], ["Ga", 0.0, 0.5, 0.2248], ["Ga", 0.1667, 0.8333, 0.2248], ["Ga", 0.0, 0.0, 0.2248], ["Ga", 0.1667, 0.3333, 0.2248], ["Ga", 0.3333, 0.6667, 0.2248], ["Ga", 0.3333, 0.1667, 0.2248], ["Ga", 0.5, 0.5, 0.2248], ["Ga", 0.6667, 0.8333, 0.2248], ["Ga", 0.5, 0.0, 0.2248], ["Ga", 0.6667, 0.3333, 0.2248], ["Ga", 0.8333, 0.6667, 0.2248], ["Ga", 0.8333, 0.1667, 0.2248], ["N", 0.1667, 0.6667, 0.2387], ["N", 0.3333, 1.0, 0.2387], ["N", 0.1667, 0.1667, 0.2387], ["N", 0.3333, 0.5, 0.2387], ["N", 0.5, 0.8333, 0.2387], ["N", 0.5, 0.3333, 0.2387], ["N", 0.6667, 0.6667, 0.2387], ["N", 0.8333, 1.0, 0.2387], ["N", 0.6667, 0.1667, 0.2387], ["N", 0.8333, 0.5, 0.2387], ["N", 0.0, 0.8333, 0.2387], ["N", 1.0, 0.3333, 0.2387], ["H", 0.3333, 1.0, 0.2607], ["H", 0.1667, 0.1667, 0.2607], ["H", 0.3333, 0.5, 0.2607], ["H", 0.5, 0.8333, 0.2607], ["H", 0.6667, 0.6667, 0.2607], ["H", 0.6667, 0.1667, 0.2607], ["H", 0.8333, 0.5, 0.2607], ["H", 0.0, 0.8333, 0.2607], ["H", 1.0, 0.3333, 0.2607], ["Tm", 0.2001, 0.684, 0.9267], ["Ga", 0.1552, 0.671, 0.6688], ["O", 0.1708, 0.6601, 0.8717], ["Tm", 0.3429, 0.5001, 0.6731], ["O", 0.8944, 0.19, 0.7436], ["O", 0.692, 0.0101, 0.6926], ["Ga", 0.9488, 0.082, 0.7735], ["Ga", 0.5285, 0.1977, 0.7319], ["O", 0.6823, 0.9829, 0.9067], ["O", 0.4897, 0.5331, 0.9573], ["O", 0.6941, 0.0244, 0.7938], ["O", 0.9164, 0.9356, 0.8022], ["O", 0.6728, 0.48, 0.6903], ["Tm", 0.7752, 0.7327, 0.7747], ["Ga", 0.7078, 0.0786, 0.8724], ["O", 0.9827, 0.485, 0.9589], ["Ga", 0.0145, 0.7923, 0.7174], ["Tm", 0.6442, 0.3678, 0.8786], ["O", 0.8251, 0.0483, 0.849], ["O", 0.505, 0.9419, 0.8659], ["O", 0.3585, 0.408, 0.7868], ["Ga", 0.5648, 0.6238, 0.8468], ["Ga", 0.8575, 0.3272, 0.7317], ["O", 0.8164, 0.9252, 0.7495], ["O", 0.1662, 0.8417, 0.9598], ["O", 0.2072, 0.9306, 0.7172], ["O", 0.8825, 0.3931, 0.8038], ["O", 0.0435, 0.2322, 0.8005], ["O", 0.682, 0.3442, 0.9616], ["O", 0.8837, 0.863, 0.916], ["O", 0.398, 0.1749, 0.8646], ["O", 0.706, 0.5104, 0.9129], ["O", 0.4792, 0.4469, 0.6473], ["O", 0.852, 0.1742, 0.6453], ["Ga", 0.8142, 0.0026, 0.9356], ["O", 0.0658, 0.0606, 0.854], ["Ga", 0.1444, 0.2547, 0.7257], ["O", 0.1745, 0.4107, 0.7481], ["O", 0.3799, 0.9217, 0.8059], ["O", 0.0222, 0.3436, 0.8572], ["Ga", 0.9717, 0.3241, 0.9333], ["O", 0.5227, 0.1746, 0.6919], ["Ga", 0.0052, 0.1669, 0.66], ["O", 0.0047, 0.6585, 0.6923], ["Tm", 0.3925, 0.2742, 0.8201], ["O", 0.2471, 0.3175, 0.849], ["O", 0.2207, 0.0738, 0.8069], ["Tm", 0.2803, 0.7419, 0.829], ["Ga", 0.4245, 0.4166, 0.7488], ["O", 0.2919, 0.6282, 0.9618], ["O", 0.0049, 0.1439, 0.6987], ["O", 0.5551, 0.2245, 0.8019], ["O", 0.5451, 0.0166, 0.6472], ["O", 0.7, 0.844, 0.9575], ["Ga", 0.9891, 0.8149, 0.9432], ["O", 0.5988, 0.5788, 0.7443], ["O", 0.3988, 0.8679, 0.691], ["Ga", 0.7182, 0.3695, 0.7884], ["Ga", 0.7469, 0.9286, 0.8182], ["Ga", 0.4254, 0.0397, 0.8842], ["O", 0.9956, 0.6734, 0.9169], ["O", 0.5518, 0.4523, 0.8469], ["Ga", 0.0354, 0.1991, 0.8405], ["O", 0.1832, 0.3242, 0.9609], ["O", 0.0969, 0.7753, 0.8145], ["Ga", 0.6591, 0.1887, 0.9404], ["Ga", 0.5434, 0.8356, 0.6723], ["O", 0.3771, 0.1563, 0.6483], ["Ga", 0.8404, 0.8217, 0.6607], ["Ga", 0.824, 0.0337, 0.7193], ["Ga", 0.658, 0.6278, 0.7064], ["O", 0.8363, 0.6615, 0.9608], ["O", 0.4059, 0.2385, 0.7499], ["Ga", 0.0048, 0.6625, 0.8759], ["O", 0.7871, 0.5564, 0.7862], ["Ga", 0.1614, 0.5561, 0.7312], ["O", 0.2008, 0.5632, 0.6928], ["Ga", 0.2835, 0.2376, 0.8822], ["Ga", 0.8304, 0.4927, 0.9383], ["Ga", 0.3337, 0.0107, 0.9442], ["Ga", 0.0714, 0.9244, 0.8263], ["Ga", 0.8838, 0.3713, 0.843], ["O", 0.3828, 0.6671, 0.9098], ["O", 0.9829, 0.5018, 0.7427], ["O", 0.9819, 0.1599, 0.9228], ["O", 0.8436, 0.79, 0.7004], ["Tm", 0.2352, 0.4902, 0.8753], ["O", 0.1768, 0.5592, 0.8025], ["O", 0.819, 0.3265, 0.9166], ["O", 0.1093, 0.1174, 0.7517], ["O", 0.3062, 0.1496, 0.9591], ["Tm", 0.0119, 0.6139, 0.7837], ["O", 0.9863, 0.9946, 0.6464], ["Ga", 0.3826, 0.0036, 0.6672], ["O", 0.165, 0.3215, 0.6473], ["O", 0.7115, 0.2307, 0.8573], ["Tm", 0.6607, 0.6636, 0.9272], ["O", 0.6593, 0.7366, 0.815], ["O", 0.411, 0.6566, 0.8497], ["O", 0.332, 0.3935, 0.9047], ["O", 0.8385, 0.6654, 0.646], ["O", 0.6974, 0.3002, 0.7497], ["O", 0.4989, 0.0331, 0.9604], ["O", 0.0138, 0.9877, 0.962], ["O", 0.2471, 0.7212, 0.7503], ["Ga", 0.3387, 0.8716, 0.7277], ["Tm", 0.2303, 0.0239, 0.7636], ["Ga", 0.7089, 0.1702, 0.6699], ["O", 0.3718, 0.6851, 0.6473], ["Ga", 0.5156, 0.7955, 0.8862], ["O", 0.6334, 0.72, 0.8822], ["O", 0.4551, 0.0247, 0.7507], ["O", 0.543, 0.1775, 0.9096], ["O", 0.6916, 0.3335, 0.6463], ["O", 0.1742, 0.0863, 0.9073], ["Ga", 0.189, 0.4112, 0.7891], ["Ga", 0.5344, 0.3277, 0.666], ["Ga", 0.8471, 0.5059, 0.6718], ["O", 0.1364, 0.4629, 0.9172], ["O", 0.6865, 0.8351, 0.6467], ["O", 0.9923, 0.7871, 0.7566], ["O", 0.3272, 0.372, 0.7114], ["O", 0.8584, 0.5067, 0.8607], ["O", 0.0052, 0.5324, 0.6464], ["O", 0.8273, 0.3311, 0.6922], ["Ga", 0.1419, 0.1559, 0.9424], ["O", 0.5333, 0.6781, 0.6921], ["O", 0.0152, 0.8245, 0.8635], ["Ga", 0.0083, 0.9556, 0.887], ["Ga", 0.5429, 0.0487, 0.7925], ["Ga", 0.3166, 0.4932, 0.9392], ["O", 0.3036, 0.9109, 0.9103], ["O", 0.2199, 0.8439, 0.6487], ["O", 0.8029, 0.1535, 0.9594]]}, "structure_after_r2scan": {"lattice_angstrom": [[9.567, 5.524, 0.0], [-9.567, 5.524, 0.0], [0.0, 0.0, 46.211]], "sites_fractional": [["Ga", 0.0011, 0.5008, 0.6072], ["Ga", 0.1724, 0.8328, 0.6084], ["Ga", 0.0004, 0.9964, 0.6063], ["Ga", 0.168, 0.3324, 0.6073], ["Ga", 0.3396, 0.67, 0.608], ["Ga", 0.3372, 0.1641, 0.6083], ["Ga", 0.4995, 0.4932, 0.6087], ["Ga", 0.6674, 0.832, 0.6068], ["Ga", 0.5059, 0.0018, 0.6066], ["Ga", 0.6697, 0.3323, 0.6056], ["Ga", 0.8336, 0.6619, 0.6062], ["Ga", 0.8347, 0.1663, 0.6049], ["N", 0.1709, 0.6666, 0.5938], ["N", 0.3366, 0.9985, 0.5935], ["N", 0.1694, 0.1644, 0.5943], ["N", 0.3353, 0.4995, 0.5943], ["N", 0.5038, 0.8351, 0.5931], ["N", 0.5012, 0.3301, 0.5931], ["N", 0.6648, 0.6625, 0.5937], ["N", 0.8349, 0.9983, 0.5925], ["N", 0.6693, 0.1667, 0.5922], ["N", 0.8347, 0.4982, 0.5923], ["N", 0.0041, 0.8313, 0.594], ["N", 0.0029, 0.3348, 0.5931], ["Ga", 0.1675, 0.6669, 0.5515], ["Ga", 0.3336, 0.9998, 0.5513], ["Ga", 0.1675, 0.1666, 0.5514], ["Ga", 0.3339, 0.5002, 0.5517], ["Ga", 0.5004, 0.8335, 0.551], ["Ga", 0.4999, 0.3331, 0.5511], ["Ga", 0.6657, 0.6656, 0.5513], ["Ga", 0.8332, 0.9994, 0.5506], ["Ga", 0.6666, 0.1666, 0.5504], ["Ga", 0.8337, 0.4998, 0.5505], ["Ga", 0.001, 0.833, 0.5513], ["Ga", 0.0009, 0.3343, 0.5509], ["N", 0.0, 0.5, 0.5371], ["N", 0.1667, 0.8333, 0.5371], ["N", 0.0, 0.0, 0.5371], ["N", 0.1667, 0.3333, 0.5371], ["N", 0.3333, 0.6667, 0.5371], ["N", 0.3333, 0.1667, 0.5371], ["N", 0.5, 0.5, 0.5371], ["N", 0.6667, 0.8333, 0.5371], ["N", 0.5, 0.0, 0.5371], ["N", 0.6667, 0.3333, 0.5371], ["N", 0.8333, 0.6667, 0.5371], ["N", 0.8333, 0.1667, 0.5371], ["Ga", 0.0, 0.5, 0.4948], ["Ga", 0.1667, 0.8333, 0.4948], ["Ga", 0.0, 0.0, 0.4948], ["Ga", 0.1667, 0.3333, 0.4948], ["Ga", 0.3333, 0.6667, 0.4948], ["Ga", 0.3333, 0.1667, 0.4948], ["Ga", 0.5, 0.5, 0.4948], ["Ga", 0.6667, 0.8333, 0.4948], ["Ga", 0.5, 0.0, 0.4948], ["Ga", 0.6667, 0.3333, 0.4948], ["Ga", 0.8333, 0.6667, 0.4948], ["Ga", 0.8333, 0.1667, 0.4948], ["N", 0.1667, 0.6667, 0.4809], ["N", 0.3333, 1.0, 0.4809], ["N", 0.1667, 0.1667, 0.4809], ["N", 0.3333, 0.5, 0.4809], ["N", 0.5, 0.8333, 0.4809], ["N", 0.5, 0.3333, 0.4809], ["N", 0.6667, 0.6667, 0.4809], ["N", 0.8333, 1.0, 0.4809], ["N", 0.6667, 0.1667, 0.4809], ["N", 0.8333, 0.5, 0.4809], ["N", 0.0, 0.8333, 0.4809], ["N", 1.0, 0.3333, 0.4809], ["Ga", 0.1667, 0.6667, 0.4386], ["Ga", 0.3333, 1.0, 0.4386], ["Ga", 0.1667, 0.1667, 0.4386], ["Ga", 0.3333, 0.5, 0.4386], ["Ga", 0.5, 0.8333, 0.4386], ["Ga", 0.5, 0.3333, 0.4386], ["Ga", 0.6667, 0.6667, 0.4386], ["Ga", 0.8333, 1.0, 0.4386], ["Ga", 0.6667, 0.1667, 0.4386], ["Ga", 0.8333, 0.5, 0.4386], ["Ga", 0.0, 0.8333, 0.4386], ["Ga", 1.0, 0.3333, 0.4386], ["N", 0.0, 0.5, 0.4247], ["N", 0.1667, 0.8333, 0.4247], ["N", 0.0, 0.0, 0.4247], ["N", 0.1667, 0.3333, 0.4247], ["N", 0.3333, 0.6667, 0.4247], ["N", 0.3333, 0.1667, 0.4247], ["N", 0.5, 0.5, 0.4247], ["N", 0.6667, 0.8333, 0.4247], ["N", 0.5, 0.0, 0.4247], ["N", 0.6667, 0.3333, 0.4247], ["N", 0.8333, 0.6667, 0.4247], ["N", 0.8333, 0.1667, 0.4247], ["Ga", 0.0, 0.5, 0.3824], ["Ga", 0.1667, 0.8333, 0.3824], ["Ga", 0.0, 0.0, 0.3824], ["Ga", 0.1667, 0.3333, 0.3824], ["Ga", 0.3333, 0.6667, 0.3824], ["Ga", 0.3333, 0.1667, 0.3824], ["Ga", 0.5, 0.5, 0.3824], ["Ga", 0.6667, 0.8333, 0.3824], ["Ga", 0.5, 0.0, 0.3824], ["Ga", 0.6667, 0.3333, 0.3824], ["Ga", 0.8333, 0.6667, 0.3824], ["Ga", 0.8333, 0.1667, 0.3824], ["N", 0.1667, 0.6667, 0.3685], ["N", 0.3333, 1.0, 0.3685], ["N", 0.1667, 0.1667, 0.3685], ["N", 0.3333, 0.5, 0.3685], ["N", 0.5, 0.8333, 0.3685], ["N", 0.5, 0.3333, 0.3685], ["N", 0.6667, 0.6667, 0.3685], ["N", 0.8333, 1.0, 0.3685], ["N", 0.6667, 0.1667, 0.3685], ["N", 0.8333, 0.5, 0.3685], ["N", 0.0, 0.8333, 0.3685], ["N", 1.0, 0.3333, 0.3685], ["H", 0.3333, 1.0, 0.3464], ["H", 0.1667, 0.1667, 0.3464], ["H", 0.3333, 0.5, 0.3464], ["H", 0.5, 0.8333, 0.3464], ["H", 0.6667, 0.6667, 0.3464], ["H", 0.6667, 0.1667, 0.3464], ["H", 0.8333, 0.5, 0.3464], ["H", 0.0, 0.8333, 0.3464], ["H", 1.0, 0.3333, 0.3464], ["Ga", 0.9974, 0.5019, 0.9989], ["Ga", 0.1638, 0.8341, 0.0011], ["Ga", 0.999, 0.9996, 0.0019], ["Ga", 0.1679, 0.3353, 0.0015], ["Ga", 0.3284, 0.6643, 0.0003], ["Ga", 0.3298, 0.1688, 0.9995], ["Ga", 0.4958, 0.505, 0.997], ["Ga", 0.6682, 0.837, 0.9975], ["Ga", 0.4997, 0.0038, 0.0001], ["Ga", 0.6647, 0.3342, 0.0], ["Ga", 0.8283, 0.6647, 0.0013], ["Ga", 0.831, 0.17, 0.0011], ["N", 0.1627, 0.6679, 0.0142], ["N", 0.3314, 0.002, 0.0137], ["N", 0.1649, 0.1668, 0.0147], ["N", 0.3331, 0.501, 0.0147], ["N", 0.4995, 0.8348, 0.0121], ["N", 0.4968, 0.3373, 0.0122], ["N", 0.6629, 0.6686, 0.013], ["N", 0.8323, 0.0023, 0.0137], ["N", 0.6645, 0.168, 0.0147], ["N", 0.8312, 0.5003, 0.0144], ["N", 0.9965, 0.8317, 0.0146], ["N", 0.0001, 0.3364, 0.0135], ["Ga", 0.1658, 0.6664, 0.0561], ["Ga", 0.3333, 0.0005, 0.056], ["Ga", 0.1669, 0.1669, 0.0565], ["Ga", 0.3341, 0.5002, 0.0562], ["Ga", 0.5004, 0.8335, 0.0552], ["Ga", 0.4995, 0.3346, 0.0551], ["Ga", 0.6653, 0.6667, 0.0554], ["Ga", 0.8325, 0.9998, 0.056], ["Ga", 0.6662, 0.167, 0.0564], ["Ga", 0.8334, 0.4999, 0.0561], ["Ga", 0.9995, 0.8327, 0.0566], ["Ga", 0.0002, 0.3342, 0.0559], ["N", 0.0, 0.5, 0.0701], ["N", 0.1667, 0.8333, 0.0701], ["N", 0.0, 0.0, 0.0701], ["N", 0.1667, 0.3333, 0.0701], ["N", 0.3333, 0.6667, 0.0701], ["N", 0.3333, 0.1667, 0.0701], ["N", 0.5, 0.5, 0.0701], ["N", 0.6667, 0.8333, 0.0701], ["N", 0.5, 0.0, 0.0701], ["N", 0.6667, 0.3333, 0.0701], ["N", 0.8333, 0.6667, 0.0701], ["N", 0.8333, 0.1667, 0.0701], ["Ga", 0.0, 0.5, 0.1124], ["Ga", 0.1667, 0.8333, 0.1124], ["Ga", 0.0, 0.0, 0.1124], ["Ga", 0.1667, 0.3333, 0.1124], ["Ga", 0.3333, 0.6667, 0.1124], ["Ga", 0.3333, 0.1667, 0.1124], ["Ga", 0.5, 0.5, 0.1124], ["Ga", 0.6667, 0.8333, 0.1124], ["Ga", 0.5, 0.0, 0.1124], ["Ga", 0.6667, 0.3333, 0.1124], ["Ga", 0.8333, 0.6667, 0.1124], ["Ga", 0.8333, 0.1667, 0.1124], ["N", 0.1667, 0.6667, 0.1263], ["N", 0.3333, 1.0, 0.1263], ["N", 0.1667, 0.1667, 0.1263], ["N", 0.3333, 0.5, 0.1263], ["N", 0.5, 0.8333, 0.1263], ["N", 0.5, 0.3333, 0.1263], ["N", 0.6667, 0.6667, 0.1263], ["N", 0.8333, 1.0, 0.1263], ["N", 0.6667, 0.1667, 0.1263], ["N", 0.8333, 0.5, 0.1263], ["N", 0.0, 0.8333, 0.1263], ["N", 1.0, 0.3333, 0.1263], ["Ga", 0.1667, 0.6667, 0.1686], ["Ga", 0.3333, 1.0, 0.1686], ["Ga", 0.1667, 0.1667, 0.1686], ["Ga", 0.3333, 0.5, 0.1686], ["Ga", 0.5, 0.8333, 0.1686], ["Ga", 0.5, 0.3333, 0.1686], ["Ga", 0.6667, 0.6667, 0.1686], ["Ga", 0.8333, 1.0, 0.1686], ["Ga", 0.6667, 0.1667, 0.1686], ["Ga", 0.8333, 0.5, 0.1686], ["Ga", 0.0, 0.8333, 0.1686], ["Ga", 1.0, 0.3333, 0.1686], ["N", 0.0, 0.5, 0.1825], ["N", 0.1667, 0.8333, 0.1825], ["N", 0.0, 0.0, 0.1825], ["N", 0.1667, 0.3333, 0.1825], ["N", 0.3333, 0.6667, 0.1825], ["N", 0.3333, 0.1667, 0.1825], ["N", 0.5, 0.5, 0.1825], ["N", 0.6667, 0.8333, 0.1825], ["N", 0.5, 0.0, 0.1825], ["N", 0.6667, 0.3333, 0.1825], ["N", 0.8333, 0.6667, 0.1825], ["N", 0.8333, 0.1667, 0.1825], ["Ga", 0.0, 0.5, 0.2248], ["Ga", 0.1667, 0.8333, 0.2248], ["Ga", 0.0, 0.0, 0.2248], ["Ga", 0.1667, 0.3333, 0.2248], ["Ga", 0.3333, 0.6667, 0.2248], ["Ga", 0.3333, 0.1667, 0.2248], ["Ga", 0.5, 0.5, 0.2248], ["Ga", 0.6667, 0.8333, 0.2248], ["Ga", 0.5, 0.0, 0.2248], ["Ga", 0.6667, 0.3333, 0.2248], ["Ga", 0.8333, 0.6667, 0.2248], ["Ga", 0.8333, 0.1667, 0.2248], ["N", 0.1667, 0.6667, 0.2387], ["N", 0.3333, 1.0, 0.2387], ["N", 0.1667, 0.1667, 0.2387], ["N", 0.3333, 0.5, 0.2387], ["N", 0.5, 0.8333, 0.2387], ["N", 0.5, 0.3333, 0.2387], ["N", 0.6667, 0.6667, 0.2387], ["N", 0.8333, 1.0, 0.2387], ["N", 0.6667, 0.1667, 0.2387], ["N", 0.8333, 0.5, 0.2387], ["N", 0.0, 0.8333, 0.2387], ["N", 1.0, 0.3333, 0.2387], ["H", 0.3333, 1.0, 0.2607], ["H", 0.1667, 0.1667, 0.2607], ["H", 0.3333, 0.5, 0.2607], ["H", 0.5, 0.8333, 0.2607], ["H", 0.6667, 0.6667, 0.2607], ["H", 0.6667, 0.1667, 0.2607], ["H", 0.8333, 0.5, 0.2607], ["H", 0.0, 0.8333, 0.2607], ["H", 1.0, 0.3333, 0.2607], ["Tm", 0.1902, 0.6819, 0.9281], ["Ga", 0.1434, 0.6695, 0.6687], ["O", 0.1614, 0.6548, 0.8718], ["Tm", 0.3256, 0.4945, 0.6739], ["O", 0.8533, 0.1829, 0.7427], ["O", 0.6716, 0.0043, 0.6915], ["Ga", 0.8938, 0.0852, 0.7745], ["Ga", 0.4999, 0.185, 0.7331], ["O", 0.6923, 0.0397, 0.9134], ["O", 0.4874, 0.5378, 0.9575], ["O", 0.716, 0.0388, 0.7946], ["O", 0.9004, 0.9251, 0.8025], ["O", 0.658, 0.4766, 0.6898], ["Tm", 0.7531, 0.7312, 0.7742], ["Ga", 0.6977, 0.0775, 0.8747], ["O", 0.9794, 0.4943, 0.959], ["Ga", 0.9954, 0.7836, 0.717], ["Tm", 0.6349, 0.3664, 0.8793], ["O", 0.8087, 0.0353, 0.8524], ["O", 0.501, 0.938, 0.8695], ["O", 0.3337, 0.3968, 0.7863], ["Ga", 0.5516, 0.6154, 0.8461], ["Ga", 0.8284, 0.3268, 0.7306], ["O", 0.7832, 0.917, 0.7489], ["O", 0.1616, 0.8425, 0.96], ["O", 0.1884, 0.9271, 0.7185], ["O", 0.8612, 0.388, 0.8031], ["O", 0.0196, 0.2265, 0.8015], ["O", 0.6778, 0.3364, 0.9609], ["O", 0.8746, 0.8641, 0.9159], ["O", 0.3853, 0.1677, 0.8637], ["O", 0.6968, 0.5138, 0.9129], ["O", 0.4645, 0.4431, 0.6477], ["O", 0.8388, 0.1698, 0.645], ["Ga", 0.8184, 0.0137, 0.9371], ["O", 0.0495, 0.052, 0.8534], ["Ga", 0.1181, 0.2529, 0.726], ["O", 0.1416, 0.4043, 0.7482], ["O", 0.4232, 0.8994, 0.8092], ["O", 0.0035, 0.3348, 0.8574], ["Ga", 0.9625, 0.3246, 0.934], ["O", 0.4992, 0.1688, 0.6927], ["Ga", 0.9908, 0.1619, 0.66], ["O", 0.9904, 0.6544, 0.6918], ["Tm", 0.377, 0.2637, 0.8194], ["O", 0.2319, 0.3085, 0.8491], ["O", 0.2081, 0.0642, 0.8067], ["Tm", 0.2625, 0.7318, 0.8276], ["Ga", 0.4027, 0.4043, 0.7489], ["O", 0.2857, 0.6263, 0.9626], ["O", 0.982, 0.1417, 0.6988], ["O", 0.5409, 0.2132, 0.8012], ["O", 0.5302, 0.015, 0.6472], ["O", 0.6983, 0.8516, 0.9577], ["Ga", 0.9837, 0.816, 0.9431], ["O", 0.5769, 0.5662, 0.7441], ["O", 0.3775, 0.8618, 0.6916], ["Ga", 0.6981, 0.3681, 0.7879], ["Ga", 0.7396, 0.922, 0.8209], ["Ga", 0.415, 0.0369, 0.8845], ["O", 0.9887, 0.6759, 0.9167], ["O", 0.5381, 0.4451, 0.8464], ["Ga", 0.0222, 0.193, 0.8409], ["O", 0.1857, 0.3253, 0.9617], ["O", 0.0957, 0.7788, 0.8127], ["Ga", 0.6574, 0.1787, 0.9375], ["Ga", 0.5246, 0.8294, 0.6728], ["O", 0.3643, 0.1535, 0.6479], ["Ga", 0.8248, 0.8157, 0.661], ["Ga", 0.8013, 0.0278, 0.7187], ["Ga", 0.6392, 0.6205, 0.7065], ["O", 0.8299, 0.6637, 0.9607], ["O", 0.3712, 0.22, 0.75], ["Ga", 0.9952, 0.6569, 0.8762], ["O", 0.7681, 0.5556, 0.7868], ["Ga", 0.1355, 0.5523, 0.7309], ["O", 0.183, 0.5581, 0.693], ["Ga", 0.2736, 0.2312, 0.882], ["Ga", 0.8196, 0.4913, 0.9384], ["Ga", 0.3343, 0.0147, 0.9437], ["Ga", 0.0538, 0.9172, 0.826], ["Ga", 0.8662, 0.3628, 0.8422], ["O", 0.3708, 0.6581, 0.9105], ["O", 0.9563, 0.5002, 0.7419], ["O", 0.9847, 0.1656, 0.9228], ["O", 0.8256, 0.7824, 0.7005], ["Tm", 0.2126, 0.4755, 0.8761], ["O", 0.153, 0.5488, 0.8021], ["O", 0.8154, 0.3352, 0.9161], ["O", 0.0642, 0.1164, 0.753], ["O", 0.3009, 0.1484, 0.9592], ["Tm", 0.9911, 0.6081, 0.7835], ["O", 0.9727, 0.9896, 0.647], ["Ga", 0.3686, 0.0015, 0.6676], ["O", 0.1512, 0.3172, 0.6476], ["O", 0.6959, 0.2241, 0.8574], ["Tm", 0.6542, 0.6703, 0.9267], ["O", 0.6391, 0.7324, 0.8149], ["O", 0.3899, 0.6398, 0.8497], ["O", 0.3163, 0.383, 0.9052], ["O", 0.8263, 0.6614, 0.6459], ["O", 0.6711, 0.3064, 0.7485], ["O", 0.4966, 0.0331, 0.9604], ["O", 0.0093, 0.99, 0.9618], ["O", 0.2193, 0.7164, 0.7505], ["Ga", 0.3215, 0.8694, 0.729], ["Tm", 0.1699, 0.0119, 0.7627], ["Ga", 0.695, 0.1653, 0.669], ["O", 0.3586, 0.6826, 0.6478], ["Ga", 0.4786, 0.7679, 0.8818], ["O", 0.6201, 0.7223, 0.8809], ["O", 0.4573, 0.0167, 0.7508], ["O", 0.5267, 0.1771, 0.9101], ["O", 0.6772, 0.3302, 0.6461], ["O", 0.1651, 0.0798, 0.9069], ["Ga", 0.1644, 0.4006, 0.7887], ["Ga", 0.5198, 0.3227, 0.6661], ["Ga", 0.8326, 0.5021, 0.671], ["O", 0.1272, 0.4612, 0.9185], ["O", 0.6717, 0.829, 0.647], ["O", 0.9693, 0.7853, 0.756], ["O", 0.3025, 0.3661, 0.7124], ["O", 0.8484, 0.5027, 0.8604], ["O", 0.9941, 0.5303, 0.6461], ["O", 0.8101, 0.3275, 0.691], ["Ga", 0.1404, 0.1589, 0.9418], ["O", 0.5153, 0.6731, 0.6928], ["O", 0.004, 0.8177, 0.8631], ["Ga", 0.9992, 0.9501, 0.8867], ["Ga", 0.5467, 0.047, 0.7907], ["Ga", 0.3111, 0.4925, 0.9396], ["O", 0.2945, 0.9081, 0.9106], ["O", 0.2074, 0.8423, 0.6487], ["O", 0.818, 0.1695, 0.961]]}, "definitions": "The barrier for holes is the channel's valence edge less the insulator's, and that for electrons is the insulator's conduction edge less the channel's. By our own rule, the glass's valence edge passes over one filled level for every 20 anions, which in oxides usually puts it 0.2 to 0.7 eV under the highest, and with nitrogen can put it further. Its conduction edge passes over up to as many empty levels that are spread over fewer than ten atoms.", "run_times": ["r²SCAN and HSE06 on the channel's crystal in our DFT code (4 atoms): 11 s on 16 vCPUs (Intel Xeon).", "melt, quench and vibrations of the glass with PET-MAD, 6 runs (115 atoms): 1,318 to 2,578 s each on 4 vCPUs (AMD EPYC, Intel Xeon).", "r²SCAN relaxation of the glass in our DFT code, 6 runs (115 atoms): 216 to 492 s each on 16 vCPUs (Intel Xeon).", "levels of the glass in our DFT code, once with HSE06 and twice with dielectric-dependent PBE0, 6 runs (115 atoms): 475 to 921 s each on 16 vCPUs (Intel Xeon).", "melt and quench of the insulator on the channel with PET-MAD, 10 runs (302 atoms): 955 to 1,987 s each on 16 vCPUs (AMD EPYC, Intel Xeon).", "r²SCAN relaxation of the stack in our DFT code, 10 runs (392 atoms): 526 to 2,134 s each on 16 vCPUs (Intel Xeon)."]}